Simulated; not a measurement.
{"formula": "Eu2Ta2O7", "space_group": "Cmcm", "property": "band gap", "method": {"name": "HSE06, without phonons or spin–orbit coupling", "program": "dft", "known_error": "In our tests HSE06 left no gap in two magnets that are measured to have one of about 1 eV or more."}, "notes": ["The calculation keeps the crystal's symmetry, so it could miss a gap that needs orbitals or charges to order, or atoms to pair.", "The remaining notes are on the crystal's structure and ground state.", "r²SCAN can make the volume of a compound of divalent Eu 5% too small.", "r²SCAN can choose the wrong magnetic order in a metal."], "caution": "The crystal's structure or ground state is in some doubt; see the notes after the results.", "values": {"band_gap_eV": 0.0}, "structure": {"cell": {"a": 3.969, "b": 27.15, "c": 5.643}, "sites": [["Eu", "4c", 0, 0.2845, 0.25], ["Eu", "4c", 0, 0.5555, 0.25], ["Ta", "4c", 0, 0.1593, 0.25], ["Ta", "4c", 0, 0.9457, 0.25], ["O", "4a", 0, 0, 0], ["O", "4c", 0, 0.4516, 0.25], ["O", "4c", 0, 0.6517, 0.25], ["O", "8f", 0, 0.1001, 0.0124], ["O", "8f", 0, 0.2079, 0.0082]], "relaxed_in": "r²SCAN", "starting_structure": "a measured one from the Crystallography Open Database"}, "ground_state": {"method": "r²SCAN", "program": "dft", "energy_above_hull_meV_per_atom": 0, "band_gap_eV": 0.0, "band_gap_with_spin_orbit_eV": 0.0, "magnetic_order": "ferromagnetic", "kind_of_order_is_decided_in_this_method": false}, "notes_on_the_results": {"notes": ["The bands touch, cross or nearly do, so any gap is under 0.05 eV.", "The band edges aren't followed once the gap has closed, so how far the bands overlap or have crossed is unknown.", "It isn't counted as a half-metal in HSE06: the minority spin has a gap of 3.86 eV, but the Fermi level lies at or beyond its upper edge.", "The remaining notes are on the crystal's structure and ground state.", "The magnetic order is undecided, since the lowest states are too close to rank with confidence.", "r²SCAN puts europium's filled 4f states too high, which often closes a gap, and then makes its magnetic order unreliable. In that functional the crystal's electrons nearly fill whole bands, so the real one may well be a semiconductor.", "Spin–orbit coupling takes the ground state's density of states at the Fermi level from 0.44 to 0.73 per eV per atom. So large a change may come from a sharp peak, and is then unreliable."]}, "run_times": {"this_property": ["HSE06 single point with band energies (22 atoms, 100 k-points, bands at 8 k-points, spin-polarised): 4.7 h on 16 vCPUs (AMD EPYC).", "HSE06 single point with band energies (22 atoms, 100 k-points, bands at 8 k-points, spin-polarised): 13 min on 32 vCPUs (AMD EPYC).", "PBEsol+U single point, 2 runs (22 atoms, 15 k-points, spin-polarised): 13 s each on 4 vCPUs (AMD EPYC).", "PBEsol+U search for the lowest filling of the orbitals (22 atoms, 15 k-points, spin-polarised, light settings): 24 s on 4 vCPUs (AMD EPYC).", "Together these used 82 vCPU-hours."]}}